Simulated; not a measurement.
{"series": "Binding of L, with a charge of −1, to give Pt(II) with 2 × L, at a net charge of 0", "what_changes": "the ligand L", "about": "These values are gathered from the members' own records, and the series may have further members that aren't given here. A pair of members is compared in the methods that have both. The methods disagree on it if two put it in opposite orders, each by more than any stated margin, and it's otherwise too close to tell if one is within that margin. Signs are counted likewise. A percentage is null where the mean size is within the margin. Agreement between methods doesn't show that they're right.", "quantities": [{"quantity": "log₁₀ K of binding, with 12 outer waters", "methods_and_checks": ["Single points in def2-TZVPD and SMD water, with any CCSD(T) in a local approximation (DLPNO) and near its basis limit, on B3LYP-D4's structures and vibrations of the lowest forms that a learned potential proposed, at 25 °C. Any CCSD(T) has ωB97M-V's outer waters. All methods share their arrangements, which scatter by about 6 kJ/mol a solute, so small differences between members may be chance. Against 553 binding constants that were measured, or follow from measured constants, ωB97M-V's values with 12 outer waters were 2.5 powers of ten off on average (50% of their mean size), with a mean error of +1.8. The other methods' average misses were: PBE0-D3(BJ) 3.3, r²SCAN-D4 2.9, CCSD(T) 2.5 (on 131). Between like-charged cases that differ only in the ion or the ligand, the 2741 changes were off by 67% of their measured mean size, and 92% of the 1754 of a power of ten or more had the right sign. Within one oxidation state, the 2708 changes were off by 67% of their measured mean size, and 92% of the 1736 of a power of ten or more had the right sign. The check of ωB97M-V, whose marks were 2 powers of ten, 50% and 85%, was missed."], "members": [{"member": "5-aminotetrazolate, as CH₂N₅⁻", "note": "[Pt(CH₃N₅)(OH)(H₂O)₂]⁺ + CH₂N₅⁻ ⇌ [Pt(CH₂N₅)₂(H₂O)₂] + H₂O.", "ωB97M-V": 12.4, "PBE0-D3(BJ)": 12.3, "r²SCAN-D4": 12.1, "CCSD(T)": 13.7}, {"member": "acetate, as C₂H₃O₂⁻", "note": "[Pt(C₂H₃O₂)(H₂O)₃]⁺ + C₂H₃O₂⁻ ⇌ [Pt(C₂H₃O₂)₂(H₂O)₂] + H₂O.", "ωB97M-V": 2.8, "PBE0-D3(BJ)": 3.3, "r²SCAN-D4": 3.0, "CCSD(T)": 3.5}, {"member": "chloride, as Cl⁻", "note": "[PtCl(H₂O)₃]⁺ + Cl⁻ ⇌ [PtCl₂(H₂O)₂] + H₂O.", "ωB97M-V": 3.5, "PBE0-D3(BJ)": 3.2, "r²SCAN-D4": 3.5, "CCSD(T)": 5.5}, {"member": "glycinate, as C₂H₄NO₂⁻", "note": "[Pt(C₂H₄NO₂)(H₂O)₂]⁺ + C₂H₄NO₂⁻ ⇌ [Pt(C₂H₄NO₂)₂] + 2 H₂O.", "ωB97M-V": 13.8, "PBE0-D3(BJ)": 15.0, "r²SCAN-D4": 13.2, "CCSD(T)": 15.9}, {"member": "nitrate, as NO₃⁻", "note": "[Pt(NO₃)(H₂O)₃]⁺ + NO₃⁻ ⇌ [Pt(NO₃)₂(H₂O)₂] + H₂O.", "ωB97M-V": -2.4, "PBE0-D3(BJ)": -2.1, "r²SCAN-D4": -2.0, "CCSD(T)": -1.4}], "agreement": {"margin": 0.5, "all methods": {"on_each_member's_sign": {"agree": 5, "disagree": 0}, "on_each_pair's_order": {"agree": 9, "disagree": 0, "too_close_to_tell": 1}}, "PBE0-D3(BJ) against ωB97M-V": {"on_each_member's_sign": {"agree": 5, "disagree": 0}, "on_each_pair's_order": {"agree": 9, "disagree": 0, "too_close_to_tell": 1}, "mean_difference": 0.32, "mean_absolute_difference_as_percent_of_the_mean_size": 6.9, "mean_absolute_difference_in_changes_between_members_as_percent_of_their_mean_size": 8.6}, "r²SCAN-D4 against ωB97M-V": {"on_each_member's_sign": {"agree": 5, "disagree": 0}, "on_each_pair's_order": {"agree": 9, "disagree": 0, "too_close_to_tell": 1}, "mean_difference": -0.06, "mean_absolute_difference_as_percent_of_the_mean_size": 4.3, "mean_absolute_difference_in_changes_between_members_as_percent_of_their_mean_size": 6.0}, "CCSD(T) against ωB97M-V": {"on_each_member's_sign": {"agree": 5, "disagree": 0}, "on_each_pair's_order": {"agree": 10, "disagree": 0}, "mean_difference": 1.42, "mean_absolute_difference_as_percent_of_the_mean_size": 20.3, "mean_absolute_difference_in_changes_between_members_as_percent_of_their_mean_size": 9.0}}}, {"quantity": "log₁₀ K of binding, with no outer waters", "methods_and_checks": ["Single points in def2-TZVPD and SMD water, with any CCSD(T) in a local approximation (DLPNO) and near its basis limit, on B3LYP-D4's structures and vibrations of the lowest forms that a learned potential proposed, at 25 °C. Each species' form was chosen by ωB97M-V, allowing for outer waters, and so needn't be its lowest without them, or in another method. Against 553 binding constants that were measured, or follow from measured constants, ωB97M-V's values with no outer waters were 9.3 powers of ten off on average (185% of their mean size), with a mean error of +9.3. The other methods' average misses were: PBE0-D3(BJ) 10.0, r²SCAN-D4 10.1, LC-ωPBE-D3(BJ) 10.4, CCSD(T) 9.1 (on 188). Between like-charged cases that differ only in the ion or the ligand, the 2741 changes were off by 121% of their measured mean size, and 93% of the 1754 of a power of ten or more had the right sign. Within one oxidation state, the 2708 changes were off by 120% of their measured mean size, and 93% of the 1736 of a power of ten or more had the right sign. The check of ωB97M-V, whose marks were 2 powers of ten, 50% and 85%, was missed."], "members": [{"member": "5-aminotetrazolate, as CH₂N₅⁻", "note": "[Pt(CH₃N₅)(OH)(H₂O)₂]⁺ + CH₂N₅⁻ ⇌ [Pt(CH₂N₅)₂(H₂O)₂] + H₂O.", "ωB97M-V": 12.9, "PBE0-D3(BJ)": 14.7, "r²SCAN-D4": 14.3, "LC-ωPBE-D3(BJ)": 13.7, "CCSD(T)": 14.2}, {"member": "acetate, as C₂H₃O₂⁻", "note": "[Pt(C₂H₃O₂)(H₂O)₃]⁺ + C₂H₃O₂⁻ ⇌ [Pt(C₂H₃O₂)₂(H₂O)₂] + H₂O.", "ωB97M-V": 11.7, "PBE0-D3(BJ)": 12.8, "r²SCAN-D4": 13.9, "LC-ωPBE-D3(BJ)": 11.8, "CCSD(T)": 12.4}, {"member": "chloride, as Cl⁻", "note": "[PtCl(H₂O)₃]⁺ + Cl⁻ ⇌ [PtCl₂(H₂O)₂] + H₂O.", "ωB97M-V": 14.6, "PBE0-D3(BJ)": 15.8, "r²SCAN-D4": 16.0, "LC-ωPBE-D3(BJ)": 14.9, "CCSD(T)": 16.6}, {"member": "glycinate, as C₂H₄NO₂⁻", "note": "[Pt(C₂H₄NO₂)(H₂O)₂]⁺ + C₂H₄NO₂⁻ ⇌ [Pt(C₂H₄NO₂)₂] + 2 H₂O.", "ωB97M-V": 23.9, "PBE0-D3(BJ)": 25.6, "r²SCAN-D4": 25.3, "LC-ωPBE-D3(BJ)": 25.7, "CCSD(T)": 26.1}, {"member": "nitrate, as NO₃⁻", "note": "[Pt(NO₃)(H₂O)₃]⁺ + NO₃⁻ ⇌ [Pt(NO₃)₂(H₂O)₂] + H₂O.", "ωB97M-V": 2.7, "PBE0-D3(BJ)": 3.4, "r²SCAN-D4": 5.2, "LC-ωPBE-D3(BJ)": 2.3, "CCSD(T)": 3.8}], "agreement": {"margin": 0.5, "all methods": {"on_each_member's_sign": {"agree": 5, "disagree": 0}, "on_each_pair's_order": {"agree": 9, "disagree": 0, "too_close_to_tell": 1}}, "PBE0-D3(BJ) against ωB97M-V": {"on_each_member's_sign": {"agree": 5, "disagree": 0}, "on_each_pair's_order": {"agree": 10, "disagree": 0}, "mean_difference": 1.3, "mean_absolute_difference_as_percent_of_the_mean_size": 9.9, "mean_absolute_difference_in_changes_between_members_as_percent_of_their_mean_size": 6.2}, "r²SCAN-D4 against ωB97M-V": {"on_each_member's_sign": {"agree": 5, "disagree": 0}, "on_each_pair's_order": {"agree": 9, "disagree": 0, "too_close_to_tell": 1}, "mean_difference": 1.78, "mean_absolute_difference_as_percent_of_the_mean_size": 13.5, "mean_absolute_difference_in_changes_between_members_as_percent_of_their_mean_size": 6.6}, "LC-ωPBE-D3(BJ) against ωB97M-V": {"on_each_member's_sign": {"agree": 5, "disagree": 0}, "on_each_pair's_order": {"agree": 10, "disagree": 0}, "mean_difference": 0.52, "mean_absolute_difference_as_percent_of_the_mean_size": 5.2, "mean_absolute_difference_in_changes_between_members_as_percent_of_their_mean_size": 11.3}, "CCSD(T) against ωB97M-V": {"on_each_member's_sign": {"agree": 5, "disagree": 0}, "on_each_pair's_order": {"agree": 10, "disagree": 0}, "mean_difference": 1.46, "mean_absolute_difference_as_percent_of_the_mean_size": 11.1, "mean_absolute_difference_in_changes_between_members_as_percent_of_their_mean_size": 8.6}}}, {"quantity": "the product's shortest bond from the centre to that ligand, in Å", "methods_and_checks": ["B3LYP-D4 in C-PCM water, with no outer waters. Each species' form was chosen by ωB97M-V, allowing for outer waters, and so needn't be its lowest without them, or in another method."], "members": [{"member": "5-aminotetrazolate, as CH₂N₅⁻", "note": "In [Pt(CH₂N₅)₂(H₂O)₂].", "B3LYP-D4": 1.993}, {"member": "acetate, as C₂H₃O₂⁻", "note": "In [Pt(C₂H₃O₂)₂(H₂O)₂].", "B3LYP-D4": 2.021}, {"member": "chloride, as Cl⁻", "note": "In [PtCl₂(H₂O)₂].", "B3LYP-D4": 2.295}, {"member": "glycinate, as C₂H₄NO₂⁻", "note": "In [Pt(C₂H₄NO₂)₂].", "B3LYP-D4": 2.041}, {"member": "nitrate, as NO₃⁻", "note": "In [Pt(NO₃)₂(H₂O)₂].", "B3LYP-D4": 2.028}]}]}